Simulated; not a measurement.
{"formula": "Mg6GaSn2", "space_group": "Immm", "property": "Bader charges", "method": {"name": "r²SCAN, with Bader's analysis of the density", "program": "our DFT code", "known_error": "In our tests on over 100 crystals, our DFT code's and VASP's mean charges of an element differed by 0.01 e in the median, and by about 0.3 e at most, in perchlorates, where our DFT code's match a calculation with all the electrons."}, "notes": ["A Bader charge is not an oxidation state: in a salt it's usually smaller, and in an alloy it also counts how the atoms share the space.", "Our own script averages the atoms' charges, and gives any maximum of the density on a bond between two like atoms of a non-metal or metalloid to those atoms.", "Electrons between the atoms, as in an electride, count as an atom's unless the density has a maximum there.", "The values leave out spin–orbit coupling."], "structure": {"cell": {"a": 4.702, "b": 6.666, "c": 14.146}, "sites": [["Mg", "4g", 0, 0.2349, 0], ["Mg", "8l", 0, 0.2587, 0.3406], ["Ga", "2b", 0, 0.5, 0.5], ["Sn", "4j", 0.5, 0, 0.3336]], "relaxed_in": "r²SCAN", "starting_structure": "a calculated one, made by putting other elements into a structure from the Materials Project or the Crystallography Open Database and relaxing it with the learned potential PET-OMat"}, "values": {"mean_charges_e": {"Mg": 1.49, "Ga": -3.16, "Sn": -2.88}, "mean_basin_volumes_Å3": {"Mg": 8.3, "Ga": 53.8, "Sn": 59.0}}, "ground_state": {"method": "r²SCAN", "program": "our DFT code", "energy_above_hull_meV_per_atom": 22, "magnetic_order": "none"}, "run_times": {"this_property": ["Our DFT code, r²SCAN single point with Bader charges (9 atoms, 432 k-points): 19 s on 4 vCPUs (AMD EPYC)."]}}